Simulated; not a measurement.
{"formula": "Na3TaS4", "space_group": "Fdd2", "property": "orbital make-up of the electronic states", "method": {"name": "r²SCAN, with Löwdin's projections of the states", "program": "our DFT code", "known_error": "In our tests on 61 crystals, our DFT code and VASP agreed within 0.05 eV on a centre and 1 point on a share nine times in ten, but another choice of orbitals often changes a share by 10 to 60% of itself, and typically moves a centre by 0.1 eV, or by 0.3 for an early metal's d and 0.7 for a metal's p."}, "notes": ["Our DFT code projects the states on free atoms' orbitals, made orthogonal by Löwdin's method, and our own script averages over energy, so counts and shares are approximate.", "A shell's centre is the mean energy of the middle 80% of its filled states, over all its element's atoms, and its marks are the means around their 10% and 90% points. Its count includes its share of the bonds, so a formally empty shell has one too.", "Energies are from the valence-band top, and states are counted down to −17 eV. A shell may have gaps between its marks, so its centre is a mean and needn't be a level. Weight in a distant band can pull a mark far out, and the centre too.", "The shares of the highest filled and the lowest empty state are means over any states that are degenerate with them. Those within 0.3 eV can differ, since a flatter band nearby can outweigh that state.", "The rest of the states lies in shells that aren't named, such as most elements' outer s, or in no orbital, as between the atoms. Most metals' empty p shells aren't projected on, so their neighbours' counts and shares take in part of that weight.", "These states are calculated without spin–orbit coupling, which would split Ta 5d.", "The remaining notes are on the crystal's structure and ground state.", "The gap in r²SCAN is typically 20 to 30% too narrow, by our tests."], "structure": {"cell": {"a": 27.12, "b": 28.482, "c": 7.916}, "sites": [["Na", "8a", 0, 0, 0], ["Na", "8a", 0, 0, 0.4833], ["Na", "16b", 0.0028, 0.2469, 0.0132], ["Na", "16b", 0.026, 0.377, 0.7275], ["Na", "16b", 0.0937, 0.144, 0.3671], ["Na", "16b", 0.1105, 0.3434, 0.157], ["Na", "16b", 0.1208, 0.4725, 0.2209], ["Ta", "16b", 0.0104, 0.1147, 0.7969], ["Ta", "16b", 0.1232, 0.0069, 0.2922], ["S", "16b", -0.0002, 0.3447, 0.0534], ["S", "16b", 0.0501, 0.1586, 0.9943], ["S", "16b", 0.0545, 0.0488, 0.7444], ["S", "16b", 0.0566, 0.0535, 0.2485], ["S", "16b", 0.0645, 0.4062, 0.4063], ["S", "16b", 0.0754, 0.2868, 0.7427], ["S", "16b", 0.0836, 0.2494, 0.2959], ["S", "16b", 0.0961, 0.436, 0.8879]], "relaxed_in": "r²SCAN", "starting_structure": "a calculated one from the Materials Project"}, "values": {"filled_shells": {"Ta 5d": {"electrons_per_atom": 3.6, "centre_eV": null, "lower_mark_eV": null, "upper_mark_eV": -1.5}, "S 3p": {"electrons_per_atom": 4.9, "centre_eV": -1.5, "lower_mark_eV": -2.8, "upper_mark_eV": -0.2}}, "shares_within_0.3_eV_of_the_valence_band_top_percent": {"S 3p": 97, "Ta 5d": 1, "the rest": 2}, "shares_within_0.3_eV_of_the_conduction_band_bottom_percent": {"Ta 5d": 62, "S 3p": 22, "the rest": 16}, "shares_of_the_highest_filled_state_percent": {"S 3p": 97, "Ta 5d": 1, "the rest": 2}, "shares_of_the_lowest_empty_state_percent": {"Ta 5d": 65, "S 3p": 16, "the rest": 19}}, "ground_state": {"method": "r²SCAN", "program": "our DFT code", "energy_above_hull_meV_per_atom": 0, "magnetic_order": "none"}, "notes_on_the_results": {"notes": ["Part of Ta 5d lies far down, among the s bands, which pull its lower mark down to −8.2 eV, and can pull its centre too, which comes out at −2.50 eV, so neither is given as a value."]}, "run_times": {"this_property": ["Our DFT code, r²SCAN single point with density of states (64 atoms, 4×4×4 k-mesh, 8×8×8 k-mesh for the density of states): 14 min on 16 vCPUs (AMD EPYC)."]}}